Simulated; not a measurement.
{"formula": "TlBi3F10", "space_group": "Fm-3m", "property": "spin–orbit splittings at the band edges", "method": {"name": "r²SCAN with spin–orbit coupling", "program": "dft", "known_error": "In our tests on 11 semiconductors with no atom heavier than tellurium, r²SCAN's split-off energies were typically 5% under the measured ones (in Carrier and Wei, arXiv:cond-mat/0403409), while its gaps are usually too narrow, and its spin splittings have had only one test against measurement (Sakano et al., arXiv:1205.3005)."}, "notes": ["The bands, and so the gap, were made self-consistent with spin–orbit coupling, with no atom moved.", "The crystal has an inversion, which with time reversal keeps every level twofold, so no band's spins are split.", "Coordinates of k are in the reciprocal axes of the conventional cell.", "The remaining notes are on the crystal's structure and ground state.", "Without spin–orbit coupling, the gap in r²SCAN of a compound of Pb, Bi or Po can be far wider than the real one, as it is in PbTe and Bi₂Te₃.", "With spin–orbit coupling a gap in r²SCAN is usually too narrow, so it needn't be nearer the real one than the gap without."], "values": {"r²SCAN_gap_without_the_coupling_eV": 4.98, "r²SCAN_gap_with_the_coupling_eV": 4.1, "valence_top_at": "Γ", "conduction_bottom_at": "near k = (0.25, 0.25, 0.25)", "valence_spin_splitting_meV": 0, "valence_spin_splitting_coefficient_α_eV_Å": 0, "conduction_spin_splitting_meV": 0, "conduction_spin_splitting_coefficient_α_eV_Å": 0}, "structure": {"cell": {"a": 12.036}, "sites": [["Tl", "8c", 0.25, 0.25, 0.25], ["Bi", "24e", 0.2588, 0, 0], ["F", "32f", 0.3862, 0.3862, 0.3862], ["F", "48h", 0, 0.1639, 0.1639]], "relaxed_in": "r²SCAN", "starting_structure": "a calculated one from the Materials Project"}, "ground_state": {"method": "r²SCAN", "program": "dft", "energy_above_hull_meV_per_atom": 0, "magnetic_order": "none"}, "notes_on_the_results": {"notes": ["Without the coupling, neither edge is a threefold level that lies clear of the other bands, so no split-off energy is given."]}, "run_times": {"this_property": ["r²SCAN+SOC single point with band energies (28 atoms, 3×3×3 k-mesh, with a search for the band edges over many further k-points): 21 s on 16 vCPUs (Intel Xeon)."]}}